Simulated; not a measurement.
{"formula": "Ba2CuAl", "space_group": "Amm2", "property": "relaxed structure and formation energy", "method": {"name": "r²SCAN", "program": "dft", "known_error": "On alloys and other crystals with few anions or none in our tests, it missed measured formation enthalpies by 0.05 eV per atom and volumes by 1.5% on average. Its competing phases and elements may have used any of our builds. Put on one zero, their energies agreed within 0.13 meV per atom in nine of ten, but about one magnetic run in fifty ended in another state."}, "notes": ["A learned potential took the relaxation's first steps, and DFT finished it. No distortion of lower symmetry was looked for, except any that an order of spins or orbitals brings, so the crystal may be unstable against one.", "The hull is built from a list of measured and predicted phases of these elements, in the same method. Most of those were relaxed by a learned potential and then loosely by DFT, which in a few left the potential's cell as it was.", "In our tests the cohesive energies of 22 transition metals missed by 0.4 eV per atom on average, and a compound carries its elements' errors in proportion.", "The states at the Fermi level are averaged over about 0.1 eV.", "A label such as Ba1 counts that element's sites, in the structure's order.", "The formation energy is relative to bcc Ba, fcc Cu and fcc Al."], "caution": "Some of these results are doubtful; see the notes after them.", "values": {"formation_energy_eV_per_atom": -0.101, "energy_above_hull_meV_per_atom": 80, "cohesive_energy_eV_per_atom": 2.99, "band_gap_eV": 0.0, "states_at_fermi_level_per_eV_per_atom": 0.69, "unenhanced_sommerfeld_coefficient_mJ_per_K2_per_mol_of_atoms": 1.63, "density_g_per_cm3": 4.41, "volume_Å3_per_atom": 34.39, "magnetic_order": "none", "dimensions_of_bonding": 3, "is_polar": true, "nearest_neighbours_Å": {"Cu–Al": 2.42, "Ba–Al": 3.38, "Ba–Cu": 3.41}, "neighbours": {"Ba1": "3 Cu (2 at 3.41 and 1 at 3.42 Å), 4 Al at 3.81 Å and 6 Ba (2 at 4.08 and 4 at 4.15 Å)", "Ba2": "3 Al (2 at 3.38 and 1 at 3.48 Å), 4 Cu at 3.79 Å and 6 Ba (2 at 4.08 and 4 at 4.15 Å)", "Cu": "2 Al at 2.42 Å (145° apart) and 7 Ba (2 at 3.41, 1 at 3.42 and 4 at 3.79 Å)", "Al": "2 Cu at 2.42 Å (145° apart) and 7 Ba (2 at 3.38, 1 at 3.48 and 4 at 3.81 Å)"}, "lowest_mixture_of_other_formulas": [{"formula": "BaCu2Al3", "space_group": "Cmcm", "share_of_atoms": 0.375, "formation_energy_eV_per_atom": -0.336, "structure_is_from": "OQMD"}, {"formula": "Ba", "share_of_atoms": 0.375}, {"formula": "BaCu2Al", "space_group": "R-3m", "share_of_atoms": 0.25, "formation_energy_eV_per_atom": -0.224, "structure_is_by_analogy": true}], "energy_above_that_mixture_meV_per_atom": 80}, "structure": {"cell": {"a": 4.616, "b": 5.421, "c": 10.993}, "sites": [["Ba", "2a", 0, 0, 0], ["Ba", "2b", 0.5, 0, 0.3058], ["Cu", "2a", 0, 0, 0.6889], ["Al", "2b", 0.5, 0, 0.6226]], "relaxed_in": "r²SCAN", "before_relaxation": {"source": "a calculated one from the Alexandria database", "space_group": "Amm2", "cell": {"a": 4.562, "b": 5.388, "c": 11.35}, "sites": [["Ba", "2a", 0, 0, 0], ["Ba", "2b", 0.5, 0, 0.3], ["Cu", "2a", 0, 0, 0.6917], ["Al", "2b", 0.5, 0, 0.6124]]}}, "notes_on_the_results": {"notes": ["Another structure of this formula, one from Alexandria in space group R3m, lies 18 meV per atom below the crystal. That structure has a formation energy of −0.119 eV per atom and 39.9 Å³ per atom, and is listed with 4 atoms in its primitive cell. On its own mesh of k-points, that structure's gap is zero in r²SCAN.", "No lower state came from starting with parallel or opposed spins."]}, "run_times": {"relaxation_and_ground_state": ["The learned potential PET-MAD, first guess at the structure, which DFT may not use (4 atoms): 14 s on 4 vCPUs (AMD EPYC).", "r²SCAN single point, 9 runs: from 11 s (4 atoms, 240 k-points, light settings) to 41 s (8 atoms, 120 k-points, spin-polarised, light settings) on 4 vCPUs (Intel Xeon), summing to 3.2 min.", "r²SCAN single point, 2 runs (8 atoms, spin-polarised, light settings): 15 s (144 k-points) and 30 s (128 k-points) on 16 vCPUs (Intel Xeon).", "r²SCAN relaxation (4 atoms, 288 k-points, 6 steps): 25 s on 4 vCPUs (Intel Xeon).", "r²SCAN relaxation (4 atoms, 1,440 k-points, 6 steps): 23 s on 16 vCPUs (AMD EPYC).", "r²SCAN single point with band energies (4 atoms, 336 k-points, bands at 265 k-points): 33 s on 4 vCPUs (Intel Xeon).", "Together these used 36 vCPU-minutes."]}}